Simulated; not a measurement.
{"formula": "Sc3HfNi4", "space_group": "I4/mmm", "property": "plasma frequency and Fermi velocity", "method": {"name": "r²SCAN", "program": "The DFT code and BoltzTraP2 26.3.1", "known_error": "In our tests on 28 metals, its plasma frequencies missed the measured ones by 13% in the median and were mostly too high, most of all in the magnets Fe and FeSn, at 1.7 and 2.6 times the measured."}, "notes": ["BoltzTraP2 interpolated the bands from 2616 irreducible k-points. The sums over the Fermi surface are at 300 K, without spin–orbit coupling. The plasma frequency is Drude's, unscreened. All electrons are taken to have one mean free path λ, which isn't calculated. Correlations that make electrons heavier are left out."], "structure": {"cell": {"a": 4.456, "c": 12.627}, "sites": [["Sc", "2a", 0, 0, 0], ["Sc", "4e", 0, 0, 0.2491], ["Hf", "2b", 0, 0, 0.5], ["Ni", "8g", 0, 0.5, 0.1204]], "relaxed_in": "r²SCAN", "starting_structure": "a calculated one from the Alexandria database"}, "values": {"plasma_frequency_eV": 5.66, "rms_fermi_velocity_1e5_m_per_s": 5.28, "resistivity_times_mean_free_path_1e-16_ohm_m2": 8.34, "lowest_plasma_frequency_eV": 5.28, "highest_plasma_frequency_eV": 5.85, "resistivity_times_mean_free_path_along_best_axis_1e-16_ohm_m2": 7.91, "resistivity_times_mean_free_path_along_worst_axis_1e-16_ohm_m2": 9.35}, "ground_state": {"method": "r²SCAN", "program": "dft", "energy_above_hull_meV_per_atom": 19, "magnetic_order": "none"}, "notes_on_the_results": {"notes": ["The plasma frequency is 5.85 eV in the ab plane and 5.28 along c, with a root mean square of 5.66. On their own k-mesh, these sums have 0.69 states per eV and atom at the Fermi level.", "The resistivity times λ is 7.91 × 10⁻¹⁶ Ω m² in the ab plane and 9.35 along c, with a harmonic mean of 8.34."]}, "run_times": {"this_property": ["r²SCAN single point with band energies, 2 runs (8 atoms, 400 k-points): 18 s (bands at 65 k-points) and 26 s (bands at 161 k-points) on 4 vCPUs (AMD EPYC).", "r²SCAN single point with band energies, 8 runs (8 atoms, 400 k-points): from 10 s (bands at 387 k-points) to 22 s (bands at 1,308 k-points) on 16 vCPUs (AMD EPYC), summing to 2.2 min.", "BoltzTraP2, band interpolation and Boltzmann transport, 5 runs (8 atoms, 6 bands): from 6 s (65 irreducible k-points) to 49 s (2,616 irreducible k-points) on 4 vCPUs (AMD EPYC), summing to 80 s.", "Together these used 43 vCPU-minutes."]}}